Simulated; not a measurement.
{"formula": "CsAu", "space_group": "Pm-3m", "property": "an insulator's gap by self-consistent GW, the same whatever the starting functional", "method": {"name": "QSGW, starting from the crystal as relaxed in r²SCAN", "program": "VASP 6.6.1; our DFT code", "as_run": ["QSGW, by VASP on top of our DFT code's G₀W₀, on the structure that r²SCAN relaxed in our DFT code, without spin–orbit coupling or phonons. Starting from HSE06, the levels and orbitals are iterated in both G and the screening."], "by_quantity": ["band gap, least direct gap: QSGW"], "in_general": "Quasiparticle self-consistent GW iterates the levels and orbitals until they reproduce themselves, so it doesn't depend on the starting functional. Its screening lacks the attraction between electrons and holes and is too weak, so its gaps were 0.55 eV wider than measured ones on average over 154 crystals (Großmann and colleagues, 2025). Spin–orbit coupling and phonons, which both narrow gaps, are left out. Our DFT code calculates the first step and VASP the further cycles. Our own scripts extrapolate the first step in plane waves and k-points, add the cycles' change, corrected for their coarse mesh, and interpolate onto denser bands."}, "notes": ["QSGW, by VASP on top of our DFT code's G₀W₀, on the structure that r²SCAN relaxed in our DFT code, without spin–orbit coupling or phonons. Starting from HSE06, the levels and orbitals are iterated in both G and the screening.", "Spin–orbit coupling on Au can narrow the gap by tenths of an eV or more where its p or d states form a band edge, above all a degenerate one."], "structure": {"cell": {"a": 4.274}, "sites": [["Cs", "1a", 0, 0, 0], ["Au", "1b", 0.5, 0.5, 0.5]], "relaxed_in": "r²SCAN", "starting_structure": "a measured one from the Crystallography Open Database"}, "values": {"band_gap_by_QSGW_in_eV": 2.94, "least_direct_gap_by_QSGW_in_eV": 3.63}, "notes_on_the_results": {"notes": ["Band gap by QSGW: 2.94 eV, indirect, from R to X. The least direct gap is 3.63 eV, at R.", "Between the two edge states HSE06 gives a gap of 1.17 eV, one step of GW from it gives 2.35 and QSGW gives 2.94."], "on_the_method": {"caveats": ["The numerical error is about ±0.10 eV, its largest part from the cycles' basis."], "uncertainty_of_the_calculation": {"band gap": "0.1 eV"}}}, "run_times": {"this_calculation": ["Our DFT code, G₀W₀@HSE06 quasiparticle energies with their ground state, 2 runs (2 atoms, 191 bands, 100 eV screening cutoff): 66 s (128 k-points) and 3.8 min (256 k-points) on 4 vCPUs (AMD EPYC).", "Our DFT code, G₀W₀@r²SCAN quasiparticle energies with their ground state, 4 runs (2 atoms, 2×2×2 k-mesh): from 3 s (191 bands, 100 eV screening cutoff) to 3.1 min (1,433 bands, 400 eV screening cutoff) on 4 vCPUs (AMD EPYC), summing to 3.9 min.", "Our DFT code, r²SCAN single point with band energies (2 atoms, 108 k-points, bands at 19 k-points): 2 s on 4 vCPUs (AMD EPYC)."]}}